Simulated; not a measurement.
{"material": "amorphous Al₇₂Hf₁₂Zr₉Y₇ oxide", "nominal_atomic_percent": {"Al": 27.64, "Hf": 4.61, "O": 61.61, "Y": 2.69, "Zr": 3.45}, "how_its_cells_were_made": "The learned potential PET-MAD-S 1.6 cooled 6 melts of about 99 atoms (starting temperature 2900 to 3600 K) at 65 to 79 K/ps, with its pressure corrected to DFT's, to 45% of their starting temperature, and then to 300 K in a few ps. VASP, in r²SCAN+rVV10 without spin, then relaxed each glass's atoms and volume at 0 K. Springs kept the hot anions from pairing. So fast a quench leaves more disorder than a real glass has, and the composition may really crystallise or unmix.", "cell": "Number 6 of 6. One cell's values scatter about the glass's.", "atoms_in_the_cell": {"Al": 27, "Hf": 4, "O": 61, "Y": 3, "Zr": 4}, "structure": {"method": "A learned potential's quench, last relaxed in r²SCAN+rVV10 by our DFT code.", "cubic_cell_side_angstrom": 10.362, "positions_angstrom": {"Al": [[2.8, 5.43, 5.32], [9.74, 8.31, 2.62], [5.1, 6.64, 7.13], [0.45, 3.56, 9.97], [9.6, 9.67, 5.58], [6.21, 5.62, 1.11], [5.49, 9.05, 0.37], [10.16, 8.48, 7.85], [2.8, 2.34, 0.5], [7.31, 4.63, 6.44], [3.79, 6.93, 0.25], [0.53, 7.42, 10.32], [8.01, 6.36, 8.66], [10.36, 4.53, 7.11], [10.07, 2.56, 2.96], [1.99, 6.09, 8.3], [8.95, 2.59, 5.64], [1.46, 0.48, 2.62], [9.22, 5.37, 1.54], [2.09, 7.76, 3.29], [3.32, 1.61, 7.72], [7.77, 6.51, 3.85], [0.07, 5.38, 4.16], [5.78, 1.62, 6.18], [2.44, 9.8, 10.04], [7.58, 3.48, 10.35], [6.39, 1.06, 9.54]], "Hf": [[2.94, 2.04, 4.9], [9.43, 0.24, 0.21], [4.64, 0.9, 2.28], [4.75, 4.08, 8.72]], "O": [[3.79, 6.0, 8.22], [9.35, 0.94, 6.03], [4.4, 5.13, 0.29], [1.67, 3.62, 0.87], [4.49, 2.78, 7.03], [5.99, 0.81, 7.82], [10.24, 6.86, 1.47], [1.49, 7.79, 7.83], [10.0, 4.19, 5.36], [0.85, 9.14, 0.06], [2.05, 6.56, 10.1], [8.68, 9.24, 1.49], [9.54, 7.27, 9.1], [1.05, 9.03, 2.76], [8.68, 5.32, 7.36], [3.7, 0.5, 6.24], [5.1, 0.54, 0.31], [3.33, 2.62, 9.23], [1.61, 5.44, 6.59], [4.33, 6.3, 5.46], [7.2, 2.88, 6.06], [9.65, 2.91, 7.39], [3.23, 7.12, 2.1], [6.79, 9.53, 9.49], [4.75, 8.44, 7.04], [10.29, 1.19, 1.82], [8.0, 1.61, 10.26], [0.83, 9.64, 6.33], [9.5, 6.86, 3.94], [5.87, 5.0, 7.29], [0.81, 4.73, 8.72], [7.75, 6.17, 2.11], [1.9, 2.19, 6.71], [4.98, 2.04, 4.51], [5.3, 9.24, 2.37], [6.82, 3.91, 1.5], [5.23, 5.58, 2.86], [2.48, 0.66, 1.01], [0.44, 1.84, 9.6], [7.34, 5.14, 4.78], [3.77, 8.68, 10.14], [6.62, 0.04, 5.57], [5.58, 7.28, 0.66], [8.61, 2.4, 3.88], [3.12, 8.35, 4.58], [6.5, 1.36, 2.54], [7.21, 5.35, 9.87], [2.45, 0.15, 8.41], [6.72, 7.25, 7.83], [9.28, 4.1, 0.29], [3.01, 3.99, 4.38], [8.76, 8.59, 6.7], [1.14, 1.93, 3.8], [3.04, 0.48, 3.51], [9.68, 10.04, 8.6], [10.12, 4.37, 2.73], [3.94, 2.75, 1.81], [6.18, 2.92, 9.38], [9.25, 9.4, 3.96], [1.69, 6.13, 3.97], [6.71, 7.84, 4.19]], "Y": [[7.26, 10.0, 3.47], [6.53, 3.36, 3.54], [3.1, 4.74, 2.21]], "Zr": [[4.87, 7.42, 3.58], [0.35, 1.21, 7.63], [2.87, 9.08, 6.55], [6.73, 9.27, 7.35]]}}, "density": {"method": "The volume that VASP's r²SCAN+rVV10 gave after the learned potential's quench.", "known_error": "It was 4% from the measured density (root mean square) in 45 oxide glasses and dense films.", "g_per_cm3": 4.55}, "thermal_conductivity": {"method": "Calculated by the harmonic theory of Allen and Feldman, in r²SCAN+rVV10 without spin, by our plane-wave PAW DFT code. That relaxed the cell's atoms again at its volume, to 0.003 eV/Å, and found its force constants by perturbation theory, at 500 eV and Γ. They were interpolated to 4×4×4 wavevectors, with the long-ranged forces of the Born charges. A mode's diffusivity sums its couplings to the others by the heat flux, and we gave that sum's delta function a Gaussian's standard deviation of 1.4 meV, which is four spacings of the lower half of the modes. The modes have Bose–Einstein statistics, and the structure is frozen at every temperature. Anharmonicity, the long free paths of sound waves, any electrons' heat and a film's interfaces are left out.", "known_error": "It usually reads low, and it failed its check on films. For about 55 bulk oxide glasses at room temperature, it gave a median 0.8 of the measured value, and 0.65 to 1.1 for eight in ten. About a quarter of those were measured as diffusivities, which we multiplied by our own heat capacities. For 19 oxide and nitride films the median was 0.8 too, but that range was 0.5 to 1.6, and it predicted the changes between one laboratory's films no better than assuming none. In–Zn and In–Ga–Zn oxides read 0.45 to 0.75, and no oxide of Hf or Zr could be checked. Other temperatures are nearly unchecked, and the cold values can be much lower still, as Si₃N₄'s was at 100 K.", "at_300_k_w_per_m_k": 1.18, "along_x_y_and_z_at_300_k_w_per_m_k": [1.19, 1.2, 1.15], "by_temperature_w_per_m_k": {"100 K": 0.467, "150 K": 0.722, "200 K": 0.921, "250 K": 1.07, "300 K": 1.18, "400 K": 1.32, "500 K": 1.4, "600 K": 1.44}}, "dielectric_response": {"method": "Perturbation theory in r²SCAN+rVV10 by our DFT code, on a shifted 2×2×2 mesh, with the ions' part from the harmonic modes at Γ. One soft mode can dominate that part in a cell.", "known_error": "These weren't themselves checked against measurements. In 356 oxide cells both constants were a median 2% above those of a method in VASP, whose static constant erred by about 25% against measured oxides. That one was 1.6 to 1.8 times too high for five of nine films with much La or Zr, and only 0.4 to 0.6 of the four highest measured constants, those of Nb₂O₅, SrTa₂O₆, LaLuO₃ and a bismuth borate.", "electronic_dielectric_constant": 3.35, "static_dielectric_constant": 12.0, "mean_born_charges_e": {"Al": 2.85, "Hf": 4.71, "O": -2.06, "Y": 3.77, "Zr": 4.66}}, "run_times": ["r²SCAN+rVV10 relaxation, perturbation theory with a field and Allen–Feldman sums in our DFT code (99 atoms): 427 s on 16 vCPUs (AMD EPYC)."]}